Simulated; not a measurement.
{"formula": "CsCuCl6", "space_group": "P-1", "property": "relaxed structure and formation energy", "method": {"name": "r²SCAN+rVV10", "program": "dft"}, "notes": ["A learned potential took the relaxation's first steps, and DFT finished it. No distortion of lower symmetry was looked for, except any that an order of spins or orbitals brings, so the crystal may be unstable against one.", "The hull is built from a list of measured and predicted phases of these elements, in the same method. Most of those were relaxed by a learned potential and then loosely by DFT, which in a few left the potential's cell as it was.", "In our tests the cohesive energies of 22 transition metals missed by 0.4 eV per atom on average, and a compound carries its elements' errors in proportion.", "A label such as Cl1 counts that element's sites, in the structure's order.", "The formation energy is relative to bcc Cs, fcc Cu and Cl₂ molecules.", "Our list of phases has no other structure of this formula, so none was compared.", "r²SCAN+rVV10 puts Cu's and Ag's filled d levels too high, so such a compound's gap is typically 1 to 2 eV too narrow, and can close."], "caution": "Some of these results are doubtful; see the notes after them.", "structure": {"cell": {"a": 5.795, "b": 6.821, "c": 6.536, "alpha": 76.26, "beta": 98.43, "gamma": 70.21}, "sites": [["Cs", "1a", 0, 0, 0], ["Cu", "1f", 0.5, 0, 0.5], ["Cl", "2i", 0.1824, 0.4303, 0.0985], ["Cl", "2i", 0.3124, 0.7854, 0.6187], ["Cl", "2i", 0.3641, 0.1972, 0.7049]], "relaxed_in": "r²SCAN+rVV10", "before_relaxation": {"source": "a calculated one from the Alexandria database", "space_group": "P-1", "cell": {"a": 5.751, "b": 7.406, "c": 7.594, "alpha": 75.58, "beta": 89.14, "gamma": 67.53}, "sites": [["Cs", "1a", 0, 0, 0], ["Cu", "1f", 0.5, 0, 0.5], ["Cl", "2i", 0.165, 0.4293, 0.0871], ["Cl", "2i", 0.378, 0.7719, 0.6663], ["Cl", "2i", 0.4233, 0.1616, 0.7118]]}}, "values": {"formation_energy_eV_per_atom": -0.951, "energy_above_hull_meV_per_atom": 55, "cohesive_energy_eV_per_atom": 2.55, "band_gap_eV": 0.78, "gap_is_direct": false, "least_direct_gap_eV": 0.96, "density_g_per_cm3": 2.97, "volume_Å3_per_atom": 28.6, "magnetic_order": "none", "dimensions_of_bonding": 3, "is_polar": false, "nearest_neighbours_Å": {"Cl–Cl": 2.07, "Cu–Cl": 2.16, "Cs–Cl": 3.44}, "neighbours": {"Cs": "12 Cl at 3.44 to 3.88 Å", "Cu": "4 Cl (2 at 2.16 and 2 at 2.17 Å) [CuCl₄ square]", "Cl1": "1 Cl at 2.07 Å and 2 Cs at 3.53 and 3.60 Å", "Cl2": "1 Cu at 2.17 Å and 2 Cs at 3.59 and 3.88 Å", "Cl3": "1 Cu at 2.16 Å and 2 Cs at 3.44 and 3.53 Å"}, "lowest_mixture_of_other_formulas": [{"formula": "Cs2CuCl7", "space_group": "I4/mmm", "share_of_atoms": 0.625, "formation_energy_eV_per_atom": -1.306, "structure_is_by_analogy": true}, {"formula": "Cl2", "space_group": "Cmce", "share_of_atoms": 0.188, "formation_energy_eV_per_atom": -0.207, "structure_is_from": "the Materials Project"}, {"formula": "CuCl2", "space_group": "C2/m", "share_of_atoms": 0.188, "formation_energy_eV_per_atom": -0.804, "structure_is_from": "the Materials Project"}], "energy_above_that_mixture_meV_per_atom": 55}, "notes_on_the_results": {"notes": ["The crystal's relaxation moved far from the starting structure.", "No lower state came from starting with parallel or opposed spins.", "The band gap is indirect, from the zone-boundary point k = (0, 0, 0.5) to the zone-boundary point k = (0, 0.5, 0.5). The least direct gap lies at a point near k = (−0.32, 0.21, 0.43). Here k is in the reciprocal axes of the conventional cell."], "on_the_method": {"known_error": "On compounds with a large volume per atom in our tests, it missed measured formation enthalpies by 0.06 eV per atom and volumes by 1.7% on average. Its competing phases and elements may have used any of our builds. Put on one zero, their energies agreed within 0.13 meV per atom in nine of ten, but about one magnetic run in fifty ended in another state."}}, "run_times": {"relaxation_and_ground_state": ["The learned potential PET-MAD, first guess at the structure, which DFT may not use (8 atoms): 17 s on 4 vCPUs (AMD EPYC).", "r²SCAN+rVV10 single point, 3 runs (8 atoms): from 14 s (64 k-points, light settings) to 20 s (48 k-points, spin-polarised) on 4 vCPUs (Intel Xeon), summing to 48 s.", "r²SCAN+rVV10 single point, 3 runs: from 8 s (16 atoms, 32 k-points, spin-polarised, light settings) to 17 s (8 atoms, 288 k-points) on 16 vCPUs (Intel Xeon), summing to 36 s.", "r²SCAN+rVV10 relaxation, 2 runs (8 atoms): 11 s (96 k-points, 2 steps) and 30 s (80 k-points, 11 steps) on 16 vCPUs (Intel Xeon).", "r²SCAN+rVV10 single point with band energies, 3 runs (8 atoms, 96 k-points): from 9 s (bands at 83 k-points) to 13 s (bands at 303 k-points) on 16 vCPUs (Intel Xeon), summing to 31 s.", "Together these used 33 vCPU-minutes."]}}